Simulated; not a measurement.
{"material": "amorphous InGaZnO₄", "defect": "Ge in place of Ga", "method": "These results are calculated by density functional theory, in the hybrid HSE06 unless a key names another functional. The film is modelled by 6 periodic cells, with no surface, which were chosen from 8 for a low energy and a wide gap. First the learned potential PET-MAD-S 1.6 quenched them from the melt at about 60 K/ps, with springs to keep hot anions from pairing. r²SCAN then aged each by keeping whichever of over 100 local disturbances lowered it, and r²SCAN+rVV10 relaxed it to zero stress. Plain r²SCAN then relaxed its atoms once more. Each site is a random Ga atom of a cell. The film only relaxes about the defect, and isn't melted or annealed with it, so an impurity that was there during growth may be bonded otherwise. Our plane-wave PAW DFT code relaxed each charge at fixed volume and spin, first in r²SCAN (500 eV) from distorted starts and from the neighbouring charges' structures, and then in HSE06 (450 eV) from the best of those, at the k-point (¼, ¼, ¼), with Γ too for the band edges. Spin–orbit coupling and zero-point motion are left out. Charged cells have Kumagai and Oba's correction, and vertical levels that of Gake et al., both in our own code, with the film's dielectric constants from perturbation theory in r²SCAN, at Γ in one to three of its cells.", "known_error": "In our tests, mostly on vacancies, H and main-group guests in oxides and nitrides, a site's thermodynamic level in HSE06 moved by 0.05 eV in VASP at the same structures (root mean square), by 0.2 in a cell four times as large, and by 0.2 with 60% more starts, which moved a mean of six sites by 0.1. Most hardly moved, and a few by 1 eV or more. Those starts moved HSE06's vertical levels by 0.4 eV, and formation energies in both HSE06 and r²SCAN by 0.2, apart from two sites in Si₃N₄. Where we compared them, HSE06's gaps of such cells lay from about 1.5 eV under measured ones (SiO₂ and AlN) to about 1 over (Nb₂O₅), so whether a level near an edge is in a real film's gap isn't settled.", "check_against_measurements": "In HSE06, eleven vertical levels in amorphous oxides were 0.9 eV from measured absorption, photoemission and detrapping energies (root mean square), which misses our bar of 0.6, though an absorption also has the attraction that these leave out. The error in a change was 1.2 eV, against 2.1 for predicting none. HSE06's thermodynamic levels in two silicate glasses failed against redox potentials in melts: under 80% of pairs were in order, and changes were worse than predicting none. A melt compensates each charge and these cells don't, and the errors follow the defect's charge, by about 1 eV for each unit.", "definitions": "A level is the Fermi level at which two relaxed charges are equal in energy, whatever barrier lies between them. A vertical level keeps the atoms of its first charge, and has no attraction between electron and hole. Each method's edges are its own highest filled and lowest empty levels of the same cell with nothing added. They can be tail states, and they and the film's own traps can lie on the miscoordinated atoms that a fast quench leaves. U is the level at which a charge gains an electron less that at which it loses one. It is given only at sites where every carrier is on or beside the defect, and the spin on the Ge changes in both steps with no bond between anions made or broken, so its mean needn't be the difference of the mean levels. A carrier counts as spread if under about half of it lies in a sphere of 15 atoms' volume. So small a cell can't hold a shallow, hydrogen-like state. A state with no unpaired electron is spin-restricted. Each method has its own state of each charge, which is the lowest that it found, except that one with a spread carrier has to be 0.7 eV lower to count, and one with a carrier trapped elsewhere 0.5 eV. Charges that weren't tried can be lower, as the film itself can trap further carriers. A bond is any contact within 0.45 Å of the covalent radii's sum that no third atom bridges at over 80°. Formation energies have the Fermi level at the method's own valence edge, and exchange atoms with Ge and α-Ga. They leave out what the glass itself gained, where undoing the defect shows a gain. If the Ge held all the change, its formal valence would be the charge plus 3.", "charges_tried": ["+1", "0", "−1"], "sites": 6, "levels": [{"charges": "+1/0", "above_valence_edge_in_hse06_ev": null, "below_conduction_edge_in_hse06_ev": null, "above_valence_edge_by_site_in_hse06_ev": [null, null, null, null, null, null], "notes_on_hse06": ["At all 6 sites there is no value, as a carrier is spread over the cell at charge 0."]}, {"charges": "0/−1", "above_valence_edge_in_hse06_ev": null, "below_conduction_edge_in_hse06_ev": null, "above_valence_edge_by_site_in_hse06_ev": [null, null, null, null, null, null], "notes_on_hse06": ["At 4 of the 6 sites there is no value, as a carrier is spread over the cell at charge 0 and −1.", "At 2 of the 6 sites there is no value, as a carrier is spread over the cell at charge 0."]}, {"charges": "+1/−1", "above_valence_edge_in_hse06_ev": {"mean": 3.35, "standard_deviation": 0.05, "sites": 2}, "below_conduction_edge_in_hse06_ev": {"mean": -0.58, "standard_deviation": 0.06, "sites": 2}, "above_valence_edge_by_site_in_hse06_ev": [3.39, null, null, 3.32, null, null], "above_valence_edge_in_r2scan_ev": {"mean": 2.4, "standard_deviation": 0.01, "sites": 2}, "notes_on_hse06": ["At 4 of the 6 sites there is no value, as a carrier is spread over the cell at charge −1.", "At 2 of the 6 sites it lies above the conduction edge, so charge −1 is at best metastable."]}], "vertical_levels": [{"from_charge": "−1", "to_charge": "0", "above_valence_edge_in_hse06_ev": {"mean": 0.86, "standard_deviation": 0.44, "sites": 2}, "below_conduction_edge_in_hse06_ev": {"mean": 1.92, "standard_deviation": 0.45, "sites": 2}, "above_valence_edge_by_site_in_hse06_ev": [1.17, null, null, 0.55, null, null], "notes_on_hse06": ["At 4 of the 6 sites there is no value, as a carrier lay away from the defect, the orbital nearest the gap wasn't the defect's, the changed state wasn't found on it, or a calculation failed. The mean leaves such sites out."]}], "states_in_hse06": [{"charge": "+1", "sites_where_it_is_the_lowest_of_the_charges_tried_somewhere_in_the_gap": 6, "sites_by_unpaired_electrons": {"0": 6}, "bonds_of_the_added_Ge": {"O": {"mean_number": 4.5, "mean_length_angstrom": 1.81}}, "formation_energy_in_r2scan_ev": {"mean": -0.93, "standard_deviation": 0.13, "sites": 6}}, {"charge": "0", "sites_by_where_its_carriers_lie": {"some spread over the cell": 6}, "sites_where_it_is_the_lowest_of_the_charges_tried_somewhere_in_the_gap": 0}, {"charge": "−1", "sites_by_where_its_carriers_lie": {"some spread over the cell": 4, "on or beside the defect": 2}, "sites_where_it_is_the_lowest_of_the_charges_tried_somewhere_in_the_gap": 0, "sites_by_unpaired_electrons": {"0": 2}, "bonds_of_the_added_Ge": {"O": {"mean_number": 3.5, "mean_length_angstrom": 1.91}, "Zn": {"mean_number": 0.5, "mean_length_angstrom": 2.58}, "Ga": {"mean_number": 0.5, "mean_length_angstrom": 2.36}}, "formation_energy_in_r2scan_ev": {"mean": 3.79, "standard_deviation": 0.05, "sites": 2}}], "film": {"cells": 6, "atoms_in_a_cell": {"Ga": 15, "In": 15, "O": 60, "Zn": 15}, "atoms_of_all_its_cells_by_number_of_bonds_in_r2scan": {"Ga": {"4": 48, "5": 37, "6": 5}, "In": {"5": 43, "6": 47}, "O": {"2": 1, "3": 147, "4": 210, "5": 2}, "Zn": {"3": 1, "4": 60, "5": 28, "6": 1}}, "density_in_r2scan_rvv10_g_per_cm3": 6.09, "static_dielectric_constant_in_r2scan": 12.78, "electronic_dielectric_constant_in_r2scan": 4.14, "gap_in_hse06_ev": 2.69, "gap_in_r2scan_ev": 1.5, "cells_found_to_trap_one_hole_stably_with_nothing_added_in_hse06": "6 of 6", "level_of_that_hole_above_valence_edge_in_hse06_ev": {"mean": 0.62, "standard_deviation": 0.11, "sites": 6}, "cells_found_to_trap_one_electron_stably_with_nothing_added_in_hse06": "0 of 6"}, "run_times": ["a batch of r²SCAN relaxations in our DFT code, 65 runs (105 atoms): 16 to 702 s each on 16 vCPUs (AMD EPYC).", "a batch of r²SCAN single points in our DFT code, 6 runs (105 atoms): 10 to 14 s each on 16 vCPUs (AMD EPYC).", "a batch of HSE06 relaxations in our DFT code, 31 runs (105 atoms): 66 to 636 s each on 16 vCPUs (AMD EPYC).", "a batch of HSE06 single points in our DFT code, 8 runs (105 atoms): 35 to 229 s each on 16 vCPUs (AMD EPYC)."]}